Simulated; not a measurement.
{"material": "amorphous SiO₂/largely crystalline HfO₂ with an oxide layer of 75% Sr and 25% Mo", "family": "dipole layers between amorphous silica and largely crystalline hafnia", "design": {"dopant": "Sr", "codopant": "Mo", "share": 25}, "added_cations_1e14_per_cm2": {"Mo": 1.81, "Sr": 5.44}, "method": "Learned potentials made this structure. NEP89 quenched the two films, and PET-MAD relaxed them, and then, with every mass set to 25 u, melted the middle of the stack at 5000 K, held it at 3200 K for 4.5 ps, cooled it to 1400 K in 9 ps and then to 100 K, and relaxed it. r²SCAN at 500 eV (PAW, Γ point, dipole correction) then relaxed it for up to 12 steps, towards 0.12 eV/Å. Atoms tagged 0 stayed where the potentials put them, and those tagged 2 moved as one body. The undoped stacks' and crystalline oxides' values were calculated beforehand in the DFT code, with the same PAW files. A threshold shift is the vacuum step of a blank, which is the same stack with a layer of HfO₂, less this stack's.", "check_against_measurements": "This method missed its check: for six elements, differences between mean shifts were 0.32 V off, where 0.25 was allowed and predicting no change gives 0.44. That supports a large change's direction, and not its size. The other quantities are unchecked. No measured shift was compared for Mo. Measured with Sr alone, in other stacks: the most negative of five caps of unknown dose (Kirsch et al., Applied Physics Letters, 2008), whose shifts were 0.25 to 0.6 V in size (Sivasubramani et al., VLSI Symposium 2007).", "limits": "There is no silicon channel, gate metal or fixed charge, and the layer was put at the interface by hand. The potentials have no explicit long-range electrostatics. PET-MAD's energies favour large dipoles more than r²SCAN's do, so it probably exaggerates differences between layers. The slab's free faces can set its gap. The melt's height is fixed by an assumed volume for each oxide, which the added thickness mostly repeats.", "note": "This is one small glass. Its step scatters from glass to glass by 0.6 to 1.2 V, depending on the layer, so only the mean of many is a prediction. A state's shares are as the DFT code divides it among the atoms, and another division would give other shares.", "zero_of_the_shifts": "The blank only adds HfO₂ to HfO₂, which should shift nothing, yet its vacuum step lies 0.26 ± 0.05 V from that of the stack with no layer, for an unknown cause. So the zero of these shifts is unsure by about that much, and those from the blank were mostly more negative than the measured ones.", "threshold_shift_of_all_cells_V": {"mean": -0.851, "standard_error": 0.081, "cells": 127, "mean_from_the_stack_with_no_layer": -0.588}, "r2SCAN": {"vacuum_step_hafnia_less_silica_eV": -1.344, "slab_gap_eV": 1.801, "highest_filled_state_shares": {"Si": 0.04, "O": 0.93, "Hf": 0.0, "Sr": 0.02, "Mo": 0.0}, "lowest_empty_state_shares": {"Si": 0.02, "O": 0.39, "Hf": 0.01, "Sr": 0.0, "Mo": 0.59}, "threshold_shift_V": -0.678, "largest_force_left_eV_per_angstrom": 0.09, "dopants": {"Mo": {"effective_coordination_number": 4.11, "oxygen_bond_angstrom": 1.803, "share_of_its_oxygens_on_Si": 0.5, "share_of_its_oxygens_on_Hf": 0.4}, "Sr": {"effective_coordination_number": 5.25, "oxygen_bond_angstrom": 2.527, "share_of_its_oxygens_on_Si": 0.38, "share_of_its_oxygens_on_Hf": 0.59}}, "Si_O_Si_bridges": 41, "oxygens_on_one_Si": 14, "O_O_bonds": 0}, "structure_from_the_learned_potentials": {"cell_angstrom": [10.5, 10.5, 30.0], "elements": "Si O Si O Si O Si Si O O O Si O Si O O O Si O O O O Si O Si O O O O Si O O O O O O Si Si Si Si Si O O O O O Si O O O O O O O O O Si O O O Si Si O O O Si O Si O O Si Si O O Hf Hf O O Hf O Hf O O O O Hf Hf O Hf O Hf O O Hf O O O O O Hf O Hf O O O O Hf O O O O Hf O O Hf O O Hf Hf O O Hf O Hf Hf O Hf O O O Hf O O O Hf O O O O O O Hf Hf O Sr O Mo O Sr O O Sr Mo O Sr O O O O O O Sr O Sr", "tags": "01010000111111011111110110011001001011101000011110000010000101001101001012122112212112211222111221112121111122121111221112221212122122122212122211111111111111111111", "positions_angstrom": [[3.743, 9.258, 7.539], [5.354, 3.163, 11.373], [0.996, 9.025, 6.697], [1.548, 7.709, 13.386], [5.669, 6.847, 7.705], [3.729, 0.395, 7.752], [1.188, 6.043, 6.378], [9.689, 3.949, 6.146], [9.037, 1.504, 13.258], [3.528, 1.366, 10.741], [4.507, 4.837, 13.148], [8.703, 1.532, 9.608], [1.511, 7.68, 10.685], [1.618, 4.062, 11.021], [6.398, 7.084, 9.13], [8.868, 9.991, 16.064], [10.264, 4.467, 14.253], [8.841, 7.951, 12.206], [0.411, 4.587, 10.118], [8.734, 0.388, 10.787], [9.525, 9.341, 12.654], [3.11, 4.002, 10.349], [3.985, 4.706, 6.499], [8.787, 2.953, 10.248], [2.106, 1.024, 11.424], [5.349, 4.508, 5.573], [6.988, 3.467, 7.407], [2.36, 0.45, 12.915], [1.38, 6.462, 15.682], [10.188, 5.199, 8.812], [9.614, 4.097, 7.774], [1.339, 2.517, 11.524], [8.946, 6.193, 9.096], [3.477, 3.138, 6.738], [7.123, 10.243, 12.971], [4.702, 2.614, 8.819], [5.183, 3.391, 13.042], [10.39, 10.001, 16.628], [4.218, 2.749, 10.324], [4.295, 1.884, 7.435], [3.479, 0.868, 14.034], [2.595, 9.152, 6.389], [4.532, 5.652, 7.749], [8.241, 4.316, 5.441], [0.747, 9.041, 8.308], [1.726, 5.356, 12.094], [1.067, 6.898, 12.055], [6.586, 3.139, 13.705], [8.207, 8.05, 10.723], [8.18, 1.117, 6.403], [0.695, 7.567, 6.031], [9.844, 1.242, 8.412], [0.072, 10.287, 6.209], [0.232, 5.026, 5.56], [1.531, 10.314, 10.492], [2.716, 5.594, 5.974], [6.854, 4.629, 6.256], [5.634, 1.477, 6.622], [7.288, 1.22, 8.814], [5.969, 8.156, 15.212], [9.772, 1.103, 6.761], [8.674, 0.247, 12.394], [5.046, 8.304, 7.202], [3.22, 8.6, 8.932], [7.188, 5.63, 11.113], [7.715, 6.656, 10.031], [6.85, 6.189, 6.765], [1.724, 8.934, 9.622], [0.929, 5.877, 7.989], [10.278, 2.436, 5.962], [0.855, 7.782, 14.887], [7.044, 1.832, 7.317], [4.692, 10.259, 14.232], [2.961, 3.048, 22.546], [2.219, 1.666, 17.396], [1.712, 6.539, 24.133], [5.815, 4.794, 24.556], [9.597, 8.244, 20.905], [3.271, 10.084, 20.228], [0.566, 4.79, 24.559], [1.713, 3.042, 24.132], [4.164, 1.272, 20.913], [8.21, 3.041, 22.547], [3.854, 8.432, 16.71], [9.792, 4.782, 20.962], [9.624, 8.29, 23.028], [6.962, 3.042, 24.133], [0.421, 0.992, 16.913], [0.248, 3.117, 20.299], [0.568, 8.29, 24.553], [4.375, 8.294, 23.028], [5.49, 10.043, 22.743], [2.955, 3.322, 16.787], [3.469, 3.175, 20.336], [7.573, 7.655, 13.204], [0.568, 1.292, 24.556], [8.209, 6.545, 22.546], [9.814, 1.38, 20.921], [5.124, 1.775, 16.069], [4.548, 10.277, 16.436], [3.009, 4.795, 24.505], [8.418, 4.529, 18.036], [0.238, 6.538, 22.743], [3.512, 0.254, 18.209], [1.563, 7.27, 19.575], [4.369, 6.355, 18.775], [5.086, 6.984, 17.043], [8.264, 5.531, 16.079], [0.24, 3.042, 22.742], [2.959, 10.041, 22.545], [4.97, 8.108, 12.479], [9.625, 4.79, 23.03], [1.884, 4.631, 20.286], [9.449, 3.03, 18.895], [9.917, 10.027, 20.072], [1.398, 10.114, 20.073], [8.26, 1.295, 24.504], [1.711, 10.04, 24.13], [10.366, 6.544, 20.155], [4.801, 2.94, 18.939], [6.735, 7.604, 18.001], [9.625, 1.292, 23.029], [5.817, 1.292, 24.558], [6.961, 6.543, 24.132], [5.164, 3.428, 17.05], [3.01, 8.292, 24.503], [3.156, 6.421, 20.304], [3.009, 1.294, 24.498], [4.09, 8.297, 20.81], [8.256, 4.793, 24.501], [4.375, 4.793, 23.029], [8.004, 10.283, 19.373], [8.26, 8.293, 24.505], [8.209, 10.044, 22.547], [7.856, 9.216, 17.717], [5.489, 3.042, 22.744], [2.96, 6.542, 22.546], [5.818, 8.295, 24.555], [1.87, 2.245, 19.366], [0.236, 10.041, 22.743], [4.416, 4.855, 20.979], [4.377, 1.292, 23.027], [6.963, 10.042, 24.134], [5.488, 6.544, 22.741], [2.778, 4.683, 14.795], [0.942, 9.182, 15.678], [6.122, 8.768, 13.575], [9.091, 6.406, 18.752], [6.666, 6.578, 20.325], [7.179, 3.253, 17.07], [4.872, 5.233, 16.158], [8.517, 3.842, 12.331], [9.973, 5.532, 15.604], [3.962, 2.358, 13.569], [7.154, 2.208, 20.106], [7.136, 4.525, 19.477], [10.069, 9.288, 18.104], [10.497, 4.669, 17.055], [2.813, 0.776, 15.522], [6.4, 10.299, 17.062], [9.784, 7.337, 14.859], [7.54, 1.554, 15.287], [9.95, 6.742, 12.135], [4.8, 5.991, 11.126]]}, "structure_after_r2SCAN": {"cell_angstrom": [10.5, 10.5, 30.0], "elements": "Si O Si O Si O Si Si O O O Si O Si O O O Si O O O O Si O Si O O O O Si O O O O O O Si Si Si Si Si O O O O O Si O O O O O O O O O Si O O O Si Si O O O Si O Si O O Si Si O O Hf Hf O O Hf O Hf O O O O Hf Hf O Hf O Hf O O Hf O O O O O Hf O Hf O O O O Hf O O O O Hf O O Hf O O Hf Hf O O Hf O Hf Hf O Hf O O O Hf O O O Hf O O O O O O Hf Hf O Sr O Mo O Sr O O Sr Mo O Sr O O O O O O Sr O Sr", "tags": "01010000111111011111110110011001001011101000011110000010000101001101001012122112212112211222111221112121111122121111221112221212122122122212122211111111111111111111", "positions_angstrom": [[3.743, 9.258, 7.539], [5.38, 3.176, 11.366], [0.996, 9.025, 6.697], [1.615, 7.731, 13.348], [5.669, 6.847, 7.705], [3.729, 0.395, 7.752], [1.188, 6.043, 6.378], [9.689, 3.949, 6.146], [9.127, 1.538, 13.225], [3.567, 1.359, 10.768], [4.553, 4.83, 13.169], [8.702, 1.548, 9.592], [1.545, 7.682, 10.658], [1.635, 4.065, 11.024], [6.398, 7.084, 9.13], [9.084, 10.044, 16.028], [10.139, 4.606, 13.999], [8.904, 7.994, 12.146], [0.43, 4.583, 10.111], [8.734, 0.426, 10.78], [9.592, 9.38, 12.594], [3.122, 3.989, 10.343], [3.985, 4.706, 6.499], [8.79, 2.988, 10.184], [2.14, 1.021, 11.446], [5.349, 4.508, 5.573], [6.988, 3.467, 7.407], [2.408, 0.454, 12.942], [1.424, 6.454, 15.621], [10.188, 5.199, 8.812], [9.614, 4.097, 7.774], [1.372, 2.514, 11.526], [8.946, 6.193, 9.096], [3.477, 3.138, 6.738], [7.195, 10.278, 12.997], [4.702, 2.614, 8.819], [5.23, 3.385, 13.042], [10.595, 10.047, 16.608], [4.235, 2.745, 10.33], [4.295, 1.884, 7.435], [3.554, 0.854, 14.042], [2.595, 9.152, 6.389], [4.532, 5.652, 7.749], [8.241, 4.316, 5.441], [0.747, 9.041, 8.308], [1.773, 5.376, 12.064], [1.114, 6.91, 12.032], [6.638, 3.131, 13.691], [8.245, 8.086, 10.672], [8.18, 1.117, 6.403], [0.695, 7.567, 6.031], [9.844, 1.242, 8.412], [0.072, 10.287, 6.209], [0.232, 5.026, 5.56], [1.561, 10.32, 10.5], [2.716, 5.594, 5.974], [6.854, 4.629, 6.256], [5.634, 1.477, 6.622], [7.288, 1.22, 8.814], [6.028, 8.045, 15.106], [9.772, 1.103, 6.761], [8.723, 0.278, 12.385], [5.046, 8.304, 7.202], [3.22, 8.6, 8.932], [7.187, 5.678, 11.124], [7.722, 6.683, 10.026], [6.85, 6.189, 6.765], [1.735, 8.944, 9.619], [0.929, 5.877, 7.989], [10.278, 2.436, 5.962], [0.937, 7.804, 14.859], [7.044, 1.832, 7.317], [4.754, 10.224, 14.225], [3.189, 3.064, 22.542], [2.396, 1.697, 17.438], [1.94, 6.556, 24.128], [6.044, 4.811, 24.552], [9.875, 8.192, 20.862], [3.442, 10.09, 20.247], [0.794, 4.807, 24.555], [1.941, 3.059, 24.128], [4.329, 1.286, 20.907], [8.439, 3.058, 22.542], [4.132, 8.402, 16.808], [10.013, 4.803, 20.972], [9.852, 8.307, 23.024], [7.191, 3.059, 24.129], [0.617, 1.036, 16.903], [0.436, 3.137, 20.322], [0.796, 8.307, 24.548], [4.603, 8.311, 23.024], [5.718, 10.06, 22.739], [3.187, 3.346, 16.89], [3.68, 3.208, 20.339], [7.653, 7.697, 13.151], [0.796, 1.309, 24.551], [8.438, 6.562, 22.542], [9.998, 1.4, 20.918], [5.305, 1.772, 16.115], [4.684, 10.272, 16.454], [3.237, 4.812, 24.5], [8.702, 4.537, 17.973], [0.466, 6.555, 22.739], [3.691, 0.284, 18.23], [1.942, 7.474, 19.646], [4.758, 6.424, 18.818], [5.445, 6.993, 17.047], [8.355, 5.585, 16.096], [0.469, 3.059, 22.738], [3.187, 10.058, 22.54], [5.067, 8.145, 12.364], [9.853, 4.807, 23.025], [2.062, 4.792, 20.251], [9.721, 3.048, 18.866], [10.106, 10.02, 20.081], [1.574, 10.251, 20.066], [8.488, 1.312, 24.5], [1.94, 10.057, 24.125], [10.802, 6.5, 20.133], [5.078, 2.975, 19.009], [7.138, 7.583, 17.992], [9.854, 1.31, 23.024], [6.045, 1.309, 24.554], [7.189, 6.56, 24.127], [5.393, 3.418, 17.096], [3.238, 8.309, 24.499], [3.486, 6.5, 20.298], [3.237, 1.311, 24.493], [4.386, 8.349, 20.838], [8.485, 4.81, 24.497], [4.603, 4.81, 23.025], [8.2, 10.324, 19.359], [8.488, 8.31, 24.5], [8.437, 10.061, 22.543], [8.082, 9.286, 17.688], [5.717, 3.06, 22.74], [3.188, 6.56, 22.542], [6.046, 8.312, 24.551], [2.078, 2.348, 19.385], [0.464, 10.058, 22.738], [4.636, 4.864, 20.982], [4.605, 1.309, 23.023], [7.191, 10.059, 24.129], [5.717, 6.561, 22.737], [2.97, 4.745, 14.96], [1.127, 9.189, 15.668], [6.177, 8.774, 13.52], [9.698, 6.277, 18.617], [6.99, 6.657, 20.352], [7.408, 3.214, 17.115], [5.111, 5.232, 16.22], [8.485, 3.859, 12.266], [10.016, 5.544, 15.452], [4.043, 2.336, 13.577], [7.404, 2.305, 20.095], [7.46, 4.633, 19.438], [10.277, 9.347, 18.092], [10.649, 4.454, 16.696], [2.965, 0.808, 15.559], [6.574, 10.214, 16.931], [9.864, 7.405, 14.818], [7.685, 1.566, 15.255], [10.0, 6.784, 12.078], [4.796, 5.999, 11.138]]}, "run_times": ["melt and quench of 2 cells with the learned potential PET-MAD, 64 runs (164 atoms): 2,013 to 4,847 s each on 4 vCPUs (AMD EPYC, Intel Xeon).", "r²SCAN relaxation, 128 runs (164 atoms): 104 to 1,006 s each on 16 vCPUs (AMD EPYC, Intel Xeon).", "HSE06 single point, 4 runs (164 atoms): 482 to 941 s each on 16 vCPUs (AMD EPYC, Intel Xeon)."]}